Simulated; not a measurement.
{"formula": "Li3Pt2P", "space_group": "I4_1/amd", "property": "optical response and colour of a metal", "method": {"name": "r²SCAN", "program": "dft", "known_error": "In our tests on 21 metals, its reflectance near 633 nm missed the measured one by 4 percentage points in the median, but by 19 to 28 in copper, TiN and AuAl₂, and in an earlier test by 38 in VN."}, "notes": ["The spectrum is that of independent particles, without local fields or spin–orbit coupling. The free electrons' damping isn't calculated, but taken as 0.1 eV. The transitions between bands are smeared by 0.1 eV, and their lifetimes, which would smooth peaks and dips, are left out.", "A reflectance is a flat surface's at normal incidence, and the colour is that of its mirror reflection in daylight. They and ε are means over polarisations. The film is free-standing and has that mean ε, and the sunlight is AM1.5G. The sphere is far smaller than the wavelength, and a value for a range is a mean over photon energy.", "The lowest plasmon is taken as the first energy at which ε₁ rises through zero with an ε₂ under 2, or under 5 if that zero is sharp. The strongest peak of energy loss can lie far higher. Over 8 eV ε₁ often grazes zero, so the plasmon can be many eV wide, and another zero could have counted. Its energy hasn't been tested against measurement."], "structure": {"origin_choice": 2, "cell": {"a": 3.874, "c": 20.249}, "sites": [["Li", "4a", 0, 0.75, 0.125], ["Li", "8e", 0, 0.25, 0.0424], ["Pt", "8e", 0, 0.25, 0.2017], ["P", "4b", 0, 0.25, 0.375]], "relaxed_in": "r²SCAN", "starting_structure": "a guess, made by putting other elements into another crystal's structure, and relaxing or resizing it with learned potentials"}, "values": {"unscreened_plasma_energy_of_free_electrons_eV": 3.89, "least_unscreened_plasma_energy_over_polarisations_eV": 3.13, "polarisation_of_plasmon_and_onset": "across c", "lowest_plasmon_eV": 14.58, "interband_onset_eV": null, "reflectance_percent": {"450 nm": 55, "550 nm": 52, "633 nm": 49, "650 nm": 48}, "permittivity_at_633_nm": {"ε1": 3.0, "ε2": 21}, "interband_ε2": {"0.5 eV": 39, "0.75 eV": 38, "1 eV": 27, "1.25 eV": 23, "1.5 eV": 17, "2 eV": 21, "3 eV": 13, "5 eV": 7.2}, "colour_CIELAB": {"L*": 77, "a*": -1, "b*": -3, "C*": 3}, "sunlight_absorbed_by_an_opaque_piece_percent": 44, "daylight_through_a_10_nm_film_percent": 23, "width_of_hyperbolic_range_eV": 0.0, "absorption_of_a_small_sphere_in_water_um2_per_um3": {"400 to 700 nm": 13, "700 to 1350 nm": 7.3}, "mean_interband_ε2_from_800_to_2500_nm": 29}, "ground_state": {"method": "r²SCAN", "program": "dft", "energy_above_hull_meV_per_atom": 0, "magnetic_order": "none"}, "notes_on_the_results": {"notes": ["The free electrons' plasma energy is 3.89 eV (4.2 across c and 3.1 along c). The plasmon is given for light polarised across c, where the crystal conducts best. That polarisation's ε₁ first rises through zero at 1.47 eV, but with an ε₂ of 10 that is too damped to count as a plasmon. The lowest zero that is sharp, or has little loss, is the plasmon at 14.58 eV.", "Up to 8 eV, the mean ε₂ of the transitions between bands has a local peak of 24 at 1.7 eV. For light polarised across c, the ε₂ of the transitions between bands is already over 1 at 0.3 eV, the lowest energy that is looked at, so no onset is given. A clear window, in which it stays under 1 just above the plasmon, is looked for only where the plasmon lies under 5 eV.", "At 633 nm, by axis, ε is 6.5 + 13i across c and −4.1 + 36i along c. Depending on the polarisation, it reflects 41% across c and 65% along c, a contrast of 24 points.", "Between 0.5 and 5 eV, a small sphere of it in water absorbs with its most prominent peak at 1.43 eV, where its cross-section for each volume is 11 μm² per μm³ and ε is −1.3 + 11i for the polarisation that absorbs most. By 5 eV that cross-section has risen further, to 72. The sphere's plasmon needs ε₁ near −3.5 and a small ε₂.", "From 1.76 eV to 3.21 eV, ε₁ is negative for one polarisation and positive for another, and that is the widest of several such stretches. But to count as hyperbolic it has to be larger in size than ε₂ in both, and no such range is 0.05 eV wide. Within that stretch it comes nearest at 2.20 eV, where ε is 6.0 + 14i across c and −14 + 33i along c."]}, "run_times": {"this_property": ["r²SCAN single point with independent-particle optics (12 atoms, 512 k-points, 121 bands, k·p interpolation between the k-points): 1.7 min on 4 vCPUs (Intel Xeon)."]}}